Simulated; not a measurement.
{"property": "core-level binding energies and their shifts (XPS)", "surface": "amorphous Al₂O₃ with 7.2 F per nm²", "species": "BCl3 (boron trichloride), adsorbed whole. Its B is bonded to 1 O of the surface; 2 of its Cl are each bonded to 1 Al of the surface. Within the slab 1 Al–O and 1 Al–F bonds opened and 2 Al–F bonds formed.", "structure_from": "r²SCAN+rVV10 in our DFT code relaxed it, after a search with a learned potential. It's the lowest structure found in which the adsorbate stays whole, but the search also met a lower product of a reaction. In that functional it lies at -1.53 eV from the clean slab and the free adsorbate.", "series": ["Core levels after adsorption of chlorinating gases on amorphous Al₂O₃ with 7.2 F per nm², changing the gas", "Core levels after adsorption of BCl3 on amorphous Al₂O₃, changing how the surface is ended"], "slab": "The slab was cut from a glass that the learned potential PET-MAD-S 1.6 quenched from the melt, and that r²SCAN+rVV10 relaxed to zero stress. Its lower part is held, and carries three split water molecules. That potential placed the water, and annealed the slab, and r²SCAN+rVV10 then chose among several forms. The top's F atoms took the places of the hydroxyls from four split water molecules. Here its cell has 36 Al, 53 O, 8 F, 6 H, B and 3 Cl in all, on 1.11 nm², which makes 0.90 of the added species per nm². This is one patch of 1.1 nm² of one glass, whose sites differ from each other and from other patches'. The clean face is metastable, as a rearranged form of a slab of 103 atoms lies about 1.2 eV lower in r²SCAN+rVV10.", "definition": "A binding energy is the energy that takes one electron out of that atom's core shell, with the other electrons relaxed and the nuclei held, as in the main line of an X-ray photoelectron spectrum (XPS). It counts from the clean face's vacuum level, with the substrate's own lines held where they are on the clean face, as spectra are aligned in practice. A measured spectrum counts from the sample's Fermi level, and so lies several eV lower, so it's the distances between the lines here, the substrate's included, that compare with one. A shift is this line less the other, so that a positive one is a higher binding energy. Its initial-state part is the change in the depth of the shell's Kohn–Sham level without a hole, and its final-state part is the rest, which is negative where the hole is better screened. Satellites, multiplets and vibrations are left out.", "method": "Plane-wave PAW DFT in VASP 6.6.1, in r²SCAN, HSE06 and PBEsol, all on that one structure, with a cutoff of 450 eV, real-space projectors, Gaussian smearing of 0.05 eV, the Γ point, and the Coulomb kernel cut off across the vacuum. The PAW files are Al_GW, O, F, H, B and Cl_GW. Each energy is the difference of two self-consistent total energies, with and without the hole (ΔSCF). The hole is spherical and has no spin, and the rest of the core is frozen. The runs have no spin. The electron leaves the slab. Our own classical correction turns the thin slab, with a hole in every cell, into a thick solid with one hole. It treats the hole as a charge in a layered dielectric (after Komsa and Pasquarello, Phys. Rev. Lett. 110, 095505, 2013), whose permittivity is the slab's own answer to a field in r²SCAN. With a hole the bands' fillings are held, with few or no empty bands, so VASP's warnings of too few bands and of their order are expected. The energy is minimised until a step gains under 3 meV, or for at most 16 steps (twice, if those still gain over 30), in PBEsol from the ground state's orbitals, and then in each other functional from the last one's. That aims at the state which grows out of the ground state, though where the hole pulls an empty level down, electrons can drift into it. Charges are Bader's, from critic2, and count the hole's own. They're only a rough guide to a shift, since a hole makes its atom's basin swell, and the border between two atoms of one element moves easily. So a species' gain of Bader electrons overstates what the hole draws from the slab, most of all where its atom is bonded to the surface. A bond here is a distance within about 0.4 Å of the sum of two covalent radii.", "scale": "The calculation gives only differences, so each functional is made to match one measured line of each element, which no shift depends on: B 1s at 199.98 eV in BCl3 gas (as given by Beach, 1985); Cl 2p3/2 at 207.39 eV in HCl gas (as given by Beach, 1985); Al 2p3/2 at 72.7 eV from the Fermi level in aluminium (as given by Preobrajenski et al., 2021), with HSE06 made to match r²SCAN on AlCl3 gas instead; O 1s at 539.9 eV in H2O gas (as given by Ozaki et al., 2016); F 1s at 694.31 eV in HF gas (as given by Beach, 1985). ", "known_errors": "Our lab check was on OH, water and small molecules on oxides, half of them on TiO₂. r²SCAN missed 14 measured shifts between two lines of one element in one sample by 0.30 eV on average, or 11% of their mean size (HSE06 by 0.31 eV and PBEsol by 0.29 eV), and by 1.1 at most, and had the right sign in 14 of the 14 of 0.2 eV or more. It missed 4 distances between lines of unlike elements by 0.34 eV on average, or 0.16% (HSE06 by 0.26 eV and PBEsol by 0.53 eV), and by 0.5 at most. That met our own marks. It had no case like this one, with such a species on this sort of substrate, so these values' errors may be larger. The scale of Al is set in a metallic crystal, and carries over to other materials less well. On such scales r²SCAN's binding energies of gases were off from measurements by -0.1 to +0.1 eV for Sn, -1.2 to -0.3 eV for Ti, -1.1 to -0.3 eV for Cr, +0.3 to +0.4 eV for Fe and +0.2 to +0.9 eV for Co (at most 0.3%), and no other element was tested. A distance between such a line and another element's has that error too, and shifts between like compounds should be surer. On the molecules by which we chose the PAW files, r²SCAN's shifts differed on average from those of all-electron PySCF, whose whole core relaxes, by 0.10 eV for B (3%; 5 molecules; 0.12 eV in the final-state part alone), 0.09 eV for Cl (3%; 7 molecules; 0.03 eV in the final-state part alone), 0.15 eV for Al (6%; 6 molecules; 0.09 eV in the final-state part alone), 0.03 eV for O (2%; 8 molecules; 0.05 eV in the final-state part alone) and 0.03 eV for F (3%; 8 molecules; 0.01 eV in the final-state part alone). In tests on a few insulators and semiconductors, a line moved by 0.03 eV on average and 0.16 at most with the holes twice as far apart, at the same coverage (21 holes, in PBEsol); by 0.03 eV on average and 0.10 at most with a thicker slab (9 holes, in PBEsol); by 0.01 eV on average and 0.08 at most with a finer k-mesh (15 holes, in PBEsol); by 0.03 eV on average and 0.13 at most with a cutoff of 600 eV and exact projectors (9 holes, in r²SCAN). Between our thin slabs of one compound, the distance of the substrate's own lines from each other varies by up to about 0.4 eV (0.7 in SrTiO₃). No shift of a surface species from a free molecule was checked against measurements, and such a one also has the error of the face's vacuum level. The lines are for this coverage, and include the field of the species in the other cells. In three PBEsol tests outside metals, a quarter of the coverage moved a line by 0.14 to 0.37 eV, or 14 to 27% of the species' change to the vacuum level. A line also depends on its structure: bonds 0.02 Å shorter moved one molecule's Hf 4f by 0.22 eV.", "doubts_on_the_structure": ["It counts as whole, but has 1 B–Cl bond stretched by over 18%, and so has gone part of the way to a reaction."], "not_calculated": "The lines of 1 further sort of atom in or beside the species.", "substrate": {"about": "Its own lines are of a hole on one atom near the clean slab's middle, which is only 5 Å under its outermost atoms, moved by their initial-state shifts to the mean of that element's atoms there.", "binding_energy_eV": {"Al 2p3/2": {"r²SCAN": 81.18, "HSE06": 81.2, "PBEsol": 80.92}, "O 1s": {"r²SCAN": 537.72, "HSE06": 537.72, "PBEsol": 537.74}}, "standard_deviation_of_those_atoms'_levels_in_r²SCAN_eV": {"Al": 0.41, "O": 0.36}, "electronic_permittivity_in_the_slab's_middle_in_r²SCAN": 2.8, "change_of_the_vacuum_level_from_the_clean_face's_in_r²SCAN_eV": 0.14}, "lines": [{"line": "B 1s", "atom": "B1", "which_is": "B in BCl3, bonded to 3 Cl, and to O of the surface", "atoms_like_it_with_itself": 1, "bond_lengths_ang": {"Cl": [1.78, 1.88, 2.08], "surface O": [1.41]}, "height_over_the_clean_face's_outermost_heavy_atom_ang": 1.0, "binding_energy_eV": {"r²SCAN": 199.44, "HSE06": 199.44, "PBEsol": 199.41}, "shifts": [{"from": "free BCl3's B bonded to 3 Cl", "eV": {"r²SCAN": -0.54, "HSE06": -0.54, "PBEsol": -0.57}, "initial-state_part_in_r²SCAN_eV": 0.3, "final-state_part_in_r²SCAN_eV": -0.84}], "in_r²SCAN": {"bader_charge_without_and_with_the_hole_e": [2.12, 1.03], "species'_gain_of_bader_electrons_with_the_hole": 0.43, "correction_for_the_hole's_images_already_included_eV": 3.15}}, {"line": "Cl 2p3/2", "atom": "Cl2", "which_is": "Cl in BCl3, bonded to B, and to Al of the surface", "atoms_like_it_with_itself": 1, "bond_lengths_ang": {"B": [1.88], "surface Al": [2.59]}, "height_over_the_clean_face's_outermost_heavy_atom_ang": 2.0, "binding_energy_eV": {"r²SCAN": 206.03, "HSE06": 206.07, "PBEsol": 206.0}, "shifts": [{"from": "free BCl3's Cl bonded to B", "eV": {"r²SCAN": -0.84, "HSE06": -0.83, "PBEsol": -0.87}, "initial-state_part_in_r²SCAN_eV": 0.12, "final-state_part_in_r²SCAN_eV": -0.96}], "in_r²SCAN": {"bader_charge_without_and_with_the_hole_e": [-0.71, 0.04], "species'_gain_of_bader_electrons_with_the_hole": 0.13, "correction_for_the_hole's_images_already_included_eV": 3.21}}, {"line": "Cl 2p3/2", "atom": "Cl3", "which_is": "Cl in BCl3, bonded to B, and to Al of the surface", "atoms_like_it_with_itself": 1, "bond_lengths_ang": {"B": [2.08], "surface Al": [2.25]}, "height_over_the_clean_face's_outermost_heavy_atom_ang": 0.6, "binding_energy_eV": {"r²SCAN": 206.18, "HSE06": 206.21, "PBEsol": 206.16}, "shifts": [{"from": "free BCl3's Cl bonded to B", "eV": {"r²SCAN": -0.69, "HSE06": -0.68, "PBEsol": -0.71}, "initial-state_part_in_r²SCAN_eV": 0.48, "final-state_part_in_r²SCAN_eV": -1.17}], "in_r²SCAN": {"bader_charge_without_and_with_the_hole_e": [-0.71, 0.03], "species'_gain_of_bader_electrons_with_the_hole": 0.14, "correction_for_the_hole's_images_already_included_eV": 3.08}}, {"line": "Cl 2p3/2", "atom": "Cl4", "which_is": "Cl in BCl3, bonded to B", "atoms_like_it_with_itself": 1, "bond_lengths_ang": {"B": [1.78]}, "height_over_the_clean_face's_outermost_heavy_atom_ang": 1.8, "binding_energy_eV": {"r²SCAN": 205.6, "HSE06": 205.61, "PBEsol": 205.56}, "shifts": [{"from": "free BCl3's Cl bonded to B", "eV": {"r²SCAN": -1.28, "HSE06": -1.28, "PBEsol": -1.31}, "initial-state_part_in_r²SCAN_eV": -0.54, "final-state_part_in_r²SCAN_eV": -0.74}], "in_r²SCAN": {"bader_charge_without_and_with_the_hole_e": [-0.7, 0.06], "species'_gain_of_bader_electrons_with_the_hole": 0.11, "correction_for_the_hole's_images_already_included_eV": 3.21}}, {"line": "Al 2p3/2", "atom": "Al5", "which_is": "surface Al bonded to 2 F and 2 O, and to Cl of the species", "atoms_like_it_with_itself": 1, "bond_lengths_ang": {"F": [1.65, 1.85], "O": [1.77, 1.84], "species Cl": [2.59]}, "height_over_the_clean_face's_outermost_heavy_atom_ang": -0.1, "binding_energy_eV": {"r²SCAN": 81.32, "HSE06": 81.35, "PBEsol": 81.02}, "shifts": [{"from": "the substrate's own line", "eV": {"r²SCAN": 0.14, "HSE06": 0.15, "PBEsol": 0.1}, "initial-state_part_in_r²SCAN_eV": -0.33, "final-state_part_in_r²SCAN_eV": 0.47}], "in_r²SCAN": {"bader_charge_without_and_with_the_hole_e": [2.5, 2.94], "correction_for_the_hole's_images_already_included_eV": 3.02}}, {"line": "O 1s", "atom": "O6", "which_is": "surface O bonded to 2 Al, and to B of the species", "atoms_like_it_with_itself": 1, "bond_lengths_ang": {"Al": [1.84, 1.92], "species B": [1.41]}, "height_over_the_clean_face's_outermost_heavy_atom_ang": -0.3, "binding_energy_eV": {"r²SCAN": 538.3, "HSE06": 538.31, "PBEsol": 538.31}, "shifts": [{"from": "the substrate's own line", "eV": {"r²SCAN": 0.58, "HSE06": 0.6, "PBEsol": 0.57}, "initial-state_part_in_r²SCAN_eV": 0.11, "final-state_part_in_r²SCAN_eV": 0.47}], "in_r²SCAN": {"bader_charge_without_and_with_the_hole_e": [-1.65, -0.95], "correction_for_the_hole's_images_already_included_eV": 3.04}}, {"line": "F 1s", "atom": "F7", "which_is": "surface F bonded to 2 Al", "atoms_like_it_with_itself": 1, "bond_lengths_ang": {"Al": [1.85, 1.85]}, "height_over_the_clean_face's_outermost_heavy_atom_ang": 0.1, "binding_energy_eV": {"r²SCAN": 692.63, "HSE06": 692.58, "PBEsol": 692.55}, "in_r²SCAN": {"bader_charge_without_and_with_the_hole_e": [-0.87, -0.04], "correction_for_the_hole's_images_already_included_eV": 2.99}}, {"line": "F 1s", "atom": "F8", "which_is": "surface F bonded to 2 Al", "atoms_like_it_with_itself": 1, "bond_lengths_ang": {"Al": [1.8, 1.92]}, "height_over_the_clean_face's_outermost_heavy_atom_ang": -2.4, "binding_energy_eV": {"r²SCAN": 693.08, "HSE06": 692.99, "PBEsol": 692.91}, "in_r²SCAN": {"bader_charge_without_and_with_the_hole_e": [-0.89, -0.07], "correction_for_the_hole's_images_already_included_eV": 2.75}}, {"line": "Al 2p3/2", "atom": "Al9", "which_is": "surface Al bonded to 3 O and F, and to Cl of the species", "atoms_like_it_with_itself": 1, "bond_lengths_ang": {"O": [1.73, 1.91, 1.92], "F": [1.8], "species Cl": [2.25]}, "height_over_the_clean_face's_outermost_heavy_atom_ang": -1.4, "binding_energy_eV": {"r²SCAN": 81.63, "HSE06": 81.63, "PBEsol": 81.32}, "shifts": [{"from": "the substrate's own line", "eV": {"r²SCAN": 0.45, "HSE06": 0.43, "PBEsol": 0.4}, "initial-state_part_in_r²SCAN_eV": 0.37, "final-state_part_in_r²SCAN_eV": 0.08}], "in_r²SCAN": {"bader_charge_without_and_with_the_hole_e": [2.5, 2.9], "correction_for_the_hole's_images_already_included_eV": 2.88}}], "agreement_of_the_functionals": {"shifts_whose_sign_they_agree_on": 7, "shifts_whose_sign_they_disagree_on": 0, "their_mean_span": "0.04 eV, or 6% of the shifts' mean size"}, "clean_face's_top_atoms'_binding_energies_in_r²SCAN_eV": ["F bonded to 2 Al, 0.0 Å deep: 692.31", "F bonded to 2 Al, 1.3 Å deep: 693.33", "Al bonded to 2 F and 2 O, 1.0 Å deep: 81.18", "Al bonded to 2 F and 2 O, 2.4 Å deep: 81.94", "O bonded to 3 Al, 2.1 Å deep: 537.58", "O bonded to 3 Al, 2.3 Å deep: 538.76", "F bonded to Al, 0.5 Å deep: 690.53", "F bonded to Al, 1.5 Å deep: 691.86", "Al bonded to 2 F and 3 O, 1.5 Å deep: 81.08", "Al bonded to F and 4 O, 2.0 Å deep: 82.10", "Al bonded to 4 O and 2 F, 2.7 Å deep: 81.97", "Al bonded to 4 O, 2.9 Å deep: 80.53", "Al bonded to 4 O, 2.7 Å deep: 81.53"], "structure": {"about": "In Å, with z along the outward normal. The atoms with lines are numbered, and the rest of the species and the slab's nearest atoms follow.", "cell_ang": [[10.363, 0.0, 0.0], [-0.074, 10.699, 0.0], [0.0, 0.0, 24.0]], "atoms": ["B1 0.00 0.00 0.00", "Cl2 -1.03 1.22 0.98", "Cl3 -1.11 -1.70 -0.46", "Cl4 1.48 -0.55 0.82", "Al5 0.01 2.37 -1.09", "O6 0.06 0.55 -1.30", "F7 -1.19 3.78 -0.90", "F8 0.72 -0.76 -3.40", "Al9 -0.82 -0.71 -2.46", "F 1.39 2.86 -0.35", "O -1.91 0.47 -3.09", "O -0.10 2.85 -2.79", "Al -1.13 4.36 -2.65", "O -1.91 -1.96 -3.41", "Al 2.20 -0.16 -4.48", "O 2.72 -1.87 -4.58", "F 1.90 1.47 -3.93", "F 0.28 5.44 -2.28", "O 1.16 -0.06 -5.93", "O -2.61 3.38 -3.14", "Al -2.92 -0.60 -4.23", "O 0.26 -3.53 -4.20", "Al 1.51 -2.93 -5.24", "Al -0.53 0.51 -6.10", "O -2.14 -4.90 -3.27", "O -1.66 -0.75 -5.67", "Al -2.07 1.95 -3.99", "Al -1.51 -3.50 -4.16", "Al 0.83 2.91 -4.35", "O -0.64 1.91 -5.05"]}, "run_times": ["the ground state of a slab in VASP, in PBEsol and then r²SCAN and then HSE06, with its answer to a field (107 atoms): 733 s on 16 vCPUs (AMD EPYC).", "a core hole of a slab in VASP, in PBEsol and then r²SCAN and then HSE06, 9 runs (107 atoms): 336 to 521 s each on 16 vCPUs (AMD EPYC, Intel Xeon)."]}